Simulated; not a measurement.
{"formula": "BaSr2Hf2O7", "space_group": "I4/mmm", "property": "Seebeck coefficient against doping and temperature", "of": {"carriers": "electrons"}, "method": {"name": "Boltzmann equation at a constant relaxation time, on HSE06's bands with spin–orbit coupling, as our own script fitted them to its levels and r²SCAN's", "program": "The DFT code and BoltzTraP2 26.3.1", "known_error": "In our only tests with gaps over 1 eV in r²SCAN, on three oxides and TiCoSb, whose gaps reach 2.2 eV, it fell short of all 14 measured coefficients, typically by a third. Our checks add no k-points between the lines that a note describes, so a value can occasionally be off by several times what they show, above all where many bands cross near an edge, as in a supercell."}, "notes": ["Each mass is that of one parabolic band with as many electrons and the same conductivity or Seebeck coefficient.", "While one sign of carrier conducts, the coefficient depends on how the relaxation time changes with energy, and not on its length. The second set of values has scattering in proportion to the density of states, which in doped crystals missed measurements by more, nearly always falling short, and sometimes had the wrong sign.", "The highest power factor is sought among the dopings of 10¹⁷ to 10²¹ per cm³ that give the coefficient the carriers' own sign, and leave the Fermi level within 0.5 eV of the gap.", "Doping only moves the Fermi level in the static crystal's bands, which is crude at 10²¹ per cm³. Phonon drag and polarons are left out, and whether the crystal can be so doped or so heated isn't calculated.", "The remaining notes are on the crystal's structure and ground state.", "The gap in r²SCAN is typically 20 to 30% too narrow, by our tests."], "caution": "Some of these results are doubtful; see the notes after them.", "values": {"net_doping_per_cm3": [1e+18, 1e+19, 1e+20, 1e+21], "seebeck_coefficient_microvolt_per_K": {"300 K": [-471, -275, -91, -19], "600 K": [-542, -345, -154, -44], "900 K": [-591, -393, -202, -72]}, "seebeck_coefficient_with_scattering_by_density_of_states_microvolt_per_K": {"300 K": [-447, -255, -84, 14], "600 K": [-519, -322, -127, 4], "900 K": [-554, -356, -159, -7]}, "seebeck_coefficient_by_axis_microvolt_per_K": {"a": {"300 K": [-472, -276, -91, -17], "600 K": [-543, -345, -154, -40], "900 K": [-591, -393, -201, -66]}, "c": {"300 K": [-398, -201, null, -174], "600 K": [null, null, null, -220], "900 K": [null, null, null, -240]}}, "conductivity_over_relaxation_time_1e18_per_ohm_m_s": {"300 K": [0.054, 0.54, 5.3, 44], "600 K": [0.053, 0.53, 5.2, 42], "900 K": [0.051, 0.51, 5.0, 41]}, "conductivity_over_relaxation_time_by_axis_1e18_per_ohm_m_s": {"a": {"300 K": [0.08, 0.8, 7.9, 65], "600 K": [0.079, 0.79, 7.7, 62], "900 K": [0.076, 0.76, 7.5, 59]}, "c": {"300 K": [0.002, 0.018, null, 1.8], "600 K": [null, null, null, 3.0], "900 K": [null, null, null, 4.2]}}, "fermi_level_above_the_conduction_band_bottom_eV": {"300 K": [-0.08, -0.01, 0.09, 0.46], "600 K": [-0.21, -0.08, 0.07, 0.44], "900 K": [-0.35, -0.17, 0.04, 0.42]}, "conductivity_mass_in_electron_masses": {"300 K": [0.52, 0.52, 0.53, 0.64], "600 K": [0.53, 0.53, 0.54, 0.66], "900 K": [0.55, 0.55, 0.56, 0.69]}, "seebeck_mass_in_electron_masses": {"300 K": [0.84, 0.83, 0.69, 0.64], "600 K": [0.73, 0.73, 0.69, 0.74], "900 K": [0.71, 0.71, 0.7, 0.82]}, "highest_power_factor_over_relaxation_time_1e10_W_per_m_K2_s": {"300 K": 5.5, "600 K": 12, "900 K": 23}, "doping_at_that_power_factor_per_cm3": {"300 K": 4e+19, "600 K": 1e+20, "900 K": 3e+20}, "seebeck_coefficient_at_that_power_factor_microvolt_per_K": {"300 K": -160, "600 K": -152, "900 K": -120}, "gap_of_these_bands_eV": 5.15}, "structure": {"cell": {"a": 4.137, "c": 21.031}, "sites": [["Ba", "2a", 0, 0, 0], ["Sr", "4e", 0, 0, 0.1869], ["Hf", "4e", 0, 0, 0.3986], ["O", "2b", 0, 0, 0.5], ["O", "4e", 0, 0, 0.301], ["O", "8g", 0, 0.5, 0.1008]], "relaxed_in": "r²SCAN", "starting_structure": "a calculated one, made by putting other elements into a structure from the Materials Project or the Crystallography Open Database and relaxing it with the learned potential PET-OMat"}, "ground_state": {"method": "r²SCAN", "program": "dft", "energy_above_hull_meV_per_atom": 12, "magnetic_order": "none"}, "notes_on_the_results": {"notes": ["The bands are r²SCAN's, corrected by a fit to HSE06's own levels at 36 k-points. Near the edges the fit misses a point that is left out of it by about 4 meV, on average.", "The bands have a gap of 5.15 eV, against a gap of 4.16 eV in r²SCAN with spin–orbit coupling.", "Within 0.3 eV of their bottom, the conduction bands have minima at Γ (one valley) and at the zone-boundary point k = (0, 0, 1) (one valley, 0.22 eV higher). Here k is in the reciprocal axes of the conventional cell. Valleys with a barrier of under 15 meV between them count as one. Where two bands cross, the interpolation can make the crossing look like a valley.", "The sums count the calculated bands' states within 1.2 eV of the band edges, with BoltzTraP2's limit on the Fermi function's argument (fd._FD_XMAX) set to 60. For the second set, our script finds the mean squared velocity at each energy in bins of 0.005 meV, on up to eight randomly shifted k-meshes.", "BoltzTraP2 interpolated the bands from 294 k-points that symmetry leaves distinct, and misses further points near the edges by about 1 meV. The crystal's lattice planes lie up to 10.5 Å apart, so each k-point near a band edge was put on a line of 12 across the zone, at right angles to those planes. As a check, the sums were repeated with lines of half as many, and with a Fourier series that is smoother from one line to the next, each time with other random shifts. That changes the given tables of Seebeck coefficients and conductivities by 5% or less, with a coefficient's size taken as at least 86 μV/K and at most 500. The values along an axis are null wherever it conducts under 2% as well as the best, since the fit's errors of a few meV can exceed the bands' own dispersion along it.", "The values without an axis are for grains of all orientations side by side. It can conduct under 5% as well along c as it does at best, so the coefficient there is of little use."]}, "run_times": {"this_property": ["r²SCAN+SOC single point with band energies, 3 runs (12 atoms, 64 k-points): from 24 s (bands at 30 k-points) to 50 s (bands at 59 k-points) on 16 vCPUs (Intel Xeon), summing to 2.0 min.", "r²SCAN+SOC single point with band energies (12 atoms, 64 k-points, bands at 6 k-points): 36 s on 4 vCPUs (Intel Xeon).", "Gaussian-process model of a hybrid's correction to the bands, 3 runs: 1 to 2 s each on 4 vCPUs (AMD EPYC), summing to 5 s.", "HSE06+SOC single point with band energies, 2 runs (12 atoms, 25 k-points, light settings): 1.7 min (bands at 12 k-points) and 3.1 min (bands at 18 k-points) on 16 vCPUs (Intel Xeon).", "r²SCAN+SOC single point with band energies, 2 runs (12 atoms, 64 k-points, bands at 80 k-points): 51 to 52 s each on 16 vCPUs (Intel Xeon).", "BoltzTraP2, band interpolation and Boltzmann transport, 3 runs (12 atoms, 15 bands): from 25 s to 25 s (both of those: 294 irreducible k-points) on 4 vCPUs (AMD EPYC), summing to 75 s.", "BoltzTraP2, band interpolation and search for valleys (12 atoms, 15 bands, 140 irreducible k-points): 4 s on 4 vCPUs (AMD EPYC).", "Together these used 2.4 vCPU-hours."]}}